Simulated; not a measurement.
{"formula": "CoPdGa2", "space_group": "P4/mmm", "property": "Bader charges", "method": {"name": "r²SCAN, with Bader's analysis of the density", "program": "our DFT code", "known_error": "In our tests on over 100 crystals, our DFT code's and VASP's mean charges of an element differed by 0.01 e in the median, and by about 0.3 e at most, in perchlorates, where our DFT code's match a calculation with all the electrons."}, "notes": ["A Bader charge is not an oxidation state: in a salt it's usually smaller, and in an alloy it also counts how the atoms share the space.", "Our own script averages the atoms' charges, and gives any maximum of the density on a bond between two like atoms of a non-metal or metalloid to those atoms.", "Electrons between the atoms, as in an electride, count as an atom's unless the density has a maximum there.", "The remaining notes are on the crystal's structure and ground state.", "r²SCAN puts the magnetic metals Cr, Fe and Co too low in energy beside many of their compounds, so one that has been made can seem unstable, most of all where that element is among its competing phases.", "r²SCAN can give a metal moments that are too large, or that the real one lacks, and can choose the wrong order."], "values": {"mean_charges_e": {"Co": -0.29, "Pd": -0.56, "Ga": 0.42}, "mean_basin_volumes_Å3": {"Co": 12.2, "Pd": 16.5, "Ga": 11.9}}, "structure": {"cell": {"a": 2.962, "c": 5.977}, "sites": [["Co", "1a", 0, 0, 0], ["Pd", "1b", 0, 0, 0.5], ["Ga", "2h", 0.5, 0.5, 0.2258]], "relaxed_in": "r²SCAN", "starting_structure": "a calculated one from the Alexandria database"}, "ground_state": {"method": "r²SCAN", "program": "our DFT code", "energy_above_hull_meV_per_atom": 47, "magnetic_order": "ferromagnetic"}, "run_times": {"this_property": ["Our DFT code, r²SCAN single point with Bader charges (4 atoms, 3,872 k-points, spin-polarised): 91 s on 4 vCPUs (AMD EPYC)."]}}